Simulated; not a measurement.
{"material": "amorphous Ti₆₉Al₂₅B₆", "nominal_atomic_percent": {"Al": 25.0, "B": 6.0, "Ti": 69.0}, "how_its_cells_were_made": "The learned potential PET-MAD-S 1.6 cooled 6 melts of about 100 atoms (starting temperature 2900 to 3100 K) at 79 to 250 K/ps, with its pressure corrected to DFT's, to 45% of their starting temperature, and then to 300 K in a few ps. VASP, in r²SCAN at one k-point, without spin, then relaxed each glass's atoms and volume at 0 K. So fast a quench leaves more disorder than a real glass has, and the composition may really crystallise or unmix.", "cell": "Number 6 of 6. One cell's values scatter about the glass's.", "atoms_in_the_cell": {"Al": 26, "B": 6, "Ti": 71}, "structure": {"method": "A learned potential's quench, relaxed in r²SCAN by VASP.", "cubic_cell_side_angstrom": 11.87, "positions_angstrom": {"Al": [[7.03, 2.89, 5.92], [9.18, 8.75, 8.02], [3.53, 3.04, 10.91], [9.98, 1.6, 2.41], [6.92, 4.75, 1.39], [11.76, 1.76, 0.43], [2.79, 7.52, 0.73], [4.99, 9.22, 10.34], [6.79, 11.29, 4.49], [4.94, 0.44, 11.12], [7.13, 1.0, 0.45], [6.69, 5.47, 6.56], [5.08, 4.74, 9.06], [4.29, 10.89, 5.18], [10.88, 8.37, 4.58], [4.79, 9.09, 1.3], [11.81, 4.04, 7.31], [9.43, 5.46, 0.68], [10.39, 1.7, 9.95], [0.41, 11.11, 1.27], [11.74, 8.9, 9.02], [5.14, 2.04, 8.71], [7.2, 2.08, 2.77], [1.89, 3.6, 1.0], [3.15, 6.25, 7.82], [11.35, 9.83, 6.64]], "B": [[0.87, 7.12, 4.27], [6.73, 7.13, 4.53], [3.47, 1.15, 2.82], [0.98, 3.77, 3.92], [2.92, 0.73, 4.41], [3.78, 5.52, 3.93]], "Ti": [[0.63, 6.09, 9.18], [5.3, 6.74, 2.7], [5.36, 11.66, 2.09], [4.41, 3.9, 6.24], [3.14, 3.38, 3.47], [0.51, 1.41, 8.08], [6.6, 9.01, 6.46], [5.26, 6.79, 11.4], [1.02, 1.33, 3.17], [4.19, 4.95, 1.09], [8.63, 6.17, 8.33], [11.2, 5.49, 4.62], [2.87, 5.61, 10.51], [10.66, 11.05, 3.63], [1.44, 8.07, 6.43], [0.41, 5.8, 0.04], [7.6, 7.72, 1.02], [8.69, 7.17, 5.74], [7.53, 3.53, 8.64], [6.96, 10.27, 11.85], [4.88, 2.4, 1.53], [0.96, 8.73, 2.64], [9.25, 4.51, 6.34], [1.75, 5.78, 2.71], [5.64, 7.35, 8.5], [8.87, 10.49, 5.87], [4.68, 11.12, 8.6], [11.0, 6.86, 2.28], [8.97, 2.86, 0.12], [6.0, 4.5, 3.98], [4.67, 6.84, 5.52], [3.84, 8.99, 7.04], [7.51, 5.49, 10.54], [0.34, 11.45, 10.39], [6.71, 0.42, 6.99], [11.04, 6.85, 7.05], [9.47, 9.75, 10.58], [2.56, 8.36, 9.65], [11.01, 2.78, 4.79], [6.18, 3.29, 11.08], [10.04, 11.38, 8.44], [8.78, 1.17, 4.81], [10.16, 7.18, 10.56], [8.35, 6.34, 3.13], [5.66, 9.02, 3.82], [3.04, 8.22, 3.98], [2.0, 5.32, 5.46], [8.99, 3.93, 3.55], [7.5, 8.06, 10.27], [11.36, 4.0, 2.15], [11.16, 0.47, 5.95], [9.73, 11.86, 0.08], [3.52, 0.95, 6.85], [8.27, 11.27, 2.26], [10.14, 4.42, 9.68], [1.78, 2.41, 5.68], [2.54, 0.96, 0.73], [9.28, 1.9, 7.44], [7.69, 1.04, 9.74], [5.07, 1.63, 4.42], [0.82, 3.38, 10.25], [0.41, 8.71, 11.7], [8.34, 8.9, 3.58], [1.52, 10.87, 5.11], [2.81, 10.38, 11.56], [2.64, 0.88, 9.61], [2.83, 10.84, 2.7], [10.02, 9.2, 1.34], [2.59, 3.48, 8.27], [1.77, 10.71, 7.94], [7.25, 10.39, 8.91]]}}, "density": {"method": "The volume that VASP's r²SCAN gave after the learned potential's quench.", "known_error": "Against 31 measured amorphous metals it was 3% high on average, and its root-mean-square error in a change was 9%.", "g_per_cm3": 4.13}, "resistivity": {"method": "Calculated by the Kubo–Greenwood formula, in r²SCAN without spin, by our plane-wave PAW DFT code, at 500 eV on a shifted 3×3×3 mesh. The formula's delta function is broadened to a half-width of 0.1 eV at 1/e of its height. The conductivity is averaged over the axes. The structure is VASP's relaxed one, with no thermal motion, so the temperature enters only by the Fermi function. Spin–orbit coupling, localisation beyond the cell, and a real sample's impurities, voids and surfaces are left out.", "known_error": "It narrowly missed our bar on 93 measured amorphous metals with under 40% of Mn, Fe and Co. It was about 10% low on average, and the root-mean-square error of the logarithm was 26% (32% among films), against 53% for one constant. By a split made afterwards, the 71 that are based on transition metals give 21% against 28%, with 83% of clearly different pairs in the right order, where our bar is 85%. All ten that measure over 300 µΩ cm came out at 0.4 to 0.7 of that. Only one of the 93 held nitrogen, and none was a boride or phosphide of an early transition metal.", "at_300_k_microohm_cm": 207.0, "at_other_broadenings_microohm_cm": {"0.05 eV": 211.0, "0.2 eV": 205.0, "0.4 eV": 195.0}, "notes_on_the_results": {"cautions": ["The ten checked alloys that were calculated at over 200 µΩ cm came out at 0.5 to 1.4 of their measured values, and mostly too low."]}}, "density_of_states": {"method": "Our sums over the same levels, in r²SCAN without spin, by our plane-wave PAW DFT code, each broadened by exp(−x²/s²) with s = 0.15 eV, and counting both spins.", "known_error": "It wasn't checked against measurements. A measured Sommerfeld coefficient is larger than the bare one, by the electrons' coupling to vibrations and spins.", "at_the_fermi_level_per_ev_and_atom": 0.9}, "run_times": ["r²SCAN ground state and Kubo–Greenwood sums in our DFT code (103 atoms): 202 s on 16 vCPUs (AMD EPYC)."]}